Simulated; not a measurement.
{"formula": "FeRh", "space_group": "R-3m", "property": "magnetocrystalline anisotropy and orbital moments", "method": {"name": "r²SCAN with spin–orbit coupling, in the projected form, by second variation, summed by tetrahedra", "program": "dft", "known_error": "On 20 ferromagnetic metals in our tests, given their measured structures and orders, it had the measured easy direction for 16 and the anisotropy constant within a factor of two for 10, but another order can reverse its sign. r²SCAN has no unique form for spins that can tilt. On 60 random magnets with small cells, in the DFT code but with smearing, older PAW data and coarser k-meshes, the spin–orbit part in its multicollinear form, which we trust less, differed from the projected form's by a median of 21%, and had the other sign for 6. In the projected form, second variation came within 10% of self-consistent runs for 56 of the 58 of those that had both."}, "notes": ["The anisotropy is for 0 K, and includes the dipolar energy. We haven't tested the orbital moments against measurements.", "The remaining notes are on the crystal's structure and ground state.", "r²SCAN puts the magnetic metals Cr, Fe and Co too low in energy beside many of their compounds, so one that has been made can seem unstable, most of all where that element is among its competing phases.", "r²SCAN can give a metal moments that are too large, or that the real one lacks, and can choose the wrong order."], "caution": "The crystal's structure or ground state is in some doubt; see the notes after the results.", "structure": {"cell": {"a": 2.672, "c": 12.693}, "sites": [["Fe", "3a", 0, 0, 0], ["Rh", "3b", 0, 0, 0.5]], "relaxed_in": "r²SCAN", "starting_structure": "a calculated one from the Materials Project"}, "values": {"anisotropy_constant_MJ_per_m3": 0.92, "anisotropy_energy_meV_per_magnetic_atom": 0.15, "easy_axis": "c", "direction_is_clear_of_the_k_point_error": true, "orbital_moments_μB": {"spins along c": {"Fe": 0.069}, "spins along a": {"Fe": 0.051}}}, "ground_state": {"method": "r²SCAN", "program": "dft", "energy_above_hull_meV_per_atom": 154, "magnetic_order": "antiferromagnetic"}, "notes_on_the_results": {"notes": ["In the calculated order, spins are parallel out to 2.67 Å, and opposed in all of the Fe–Fe pairs at 4.50 Å and in none at 4.63 Å. The real crystal's pattern can be another.", "Spin–orbit coupling is added to the collinear state by second variation. In r²SCAN the spin moments within atomic spheres are Fe ±3.13 μB.", "The easy axis is c. Spins at right angles to it, along a, cost 0.151 meV per magnetic atom more, so K = 0.92 MJ/m³, to within about 0.11 from the k-points and how they are summed.", "In meV per magnetic atom, the energy along a less that along c is made of +0.353 from spin–orbit coupling in second variation with smearing, +0.013 from removing the smearing and −0.215 from the dipolar fields between the atoms (without a sample's shape). Half the change in each element's spin–orbit energy is Fe +0.164, Rh +0.191. That splits what two elements cause together equally between them, and would add up to the first part if second order were exact.", "Orbital moments are means over a site's atoms, projected on orthogonalised (Löwdin) atomic orbitals, in second variation, and positive where parallel to the atom's spin.", "The dipolar part is summed over the spin density of the run without spin–orbit coupling. It leaves out each atom's field on itself, taking an atom to be all the points that lie nearest to it. With touching spheres as the atoms, it would be −0.214 meV per magnetic atom, in place of −0.215.", "In its projected form, r²SCAN sees the spin density only along the direction that is being tested, so a tilt of the spins away from that direction has no exchange field.", "The finest k-mesh has 21,168 points. The directions' energies are summed on it by tetrahedra, which have no smearing but converge more slowly with the k-mesh. The density, the spin and orbital moments and the elements' shares have a Gaussian smearing of 0.1 eV. The PAW data and the cutoff, of 561 eV, are the defaults of the DFT code.", "The remaining notes are on the crystal's structure and ground state.", "The crystal lies 154 meV per atom above another structure of this formula, a measured one (COD 1541194) in space group Pm-3m.", "Against the structure on which the magnetic orders were first compared, the lowest one's relaxation strains the crystal by up to 2.0%."]}, "run_times": {"this_property": ["r²SCAN single point (4 atoms, 784 k-points, spin-polarised): 19 s on 4 vCPUs (Intel Xeon).", "NumPy and SciPy, dipolar sum over the spin density: 3 s on 4 vCPUs (Intel Xeon).", "r²SCAN single point with force-theorem magnetic anisotropy, continued from the converged state, 2 runs (4 atoms, 784 k-points, spin-polarised): 3.4 min (6,272-point k-mesh for the non-self-consistent bands) and 6.2 min (21,168-point k-mesh for the non-self-consistent bands) on 4 vCPUs (Intel Xeon).", "Together these used 40 vCPU-minutes."]}}